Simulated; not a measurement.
{"formula": "Rb3TaH8", "space_group": "C2/c", "property": "relaxed structure and formation energy", "method": {"name": "r²SCAN", "program": "dft", "known_error": "On compounds other than oxides and halides in our tests, it missed measured formation enthalpies by 0.06 eV per atom and volumes by 1.6% on average. Its competing phases and elements may have used any of our builds. Put on one zero, their energies agreed within 0.13 meV per atom in nine of ten, but about one magnetic run in fifty ended in another state."}, "notes": ["The values with spin–orbit coupling rest on a further run, with no atom moved. All the others leave it out.", "The hull is built from a list of measured and predicted phases of these elements, in the same method. Most of those were relaxed by a learned potential and then loosely by DFT, which in a few left the potential's cell as it was.", "In our tests the cohesive energies of 22 transition metals missed by 0.4 eV per atom on average, and a compound carries its elements' errors in proportion.", "The formation energy leaves out zero-point energy, which matters with so much hydrogen.", "A label such as Rb1 counts that element's sites, in the structure's order.", "The formation energy is relative to bcc Rb, bcc Ta and H₂ molecules.", "The gap in r²SCAN is typically 20 to 30% too narrow, by our tests."], "structure": {"cell": {"a": 11.027, "b": 6.656, "c": 10.811, "beta": 104.99}, "sites": [["Rb", "4c", 0.25, 0.25, 0], ["Rb", "8f", 0.1243, 0.2438, 0.6233], ["Ta", "4e", 0, 0.2599, 0.25], ["H", "8f", 0.0605, 0.4539, 0.3777], ["H", "8f", 0.0429, 0.1526, 0.1114], ["H", "8f", 0.1238, 0.0691, 0.3273], ["H", "8f", 0.1435, 0.3691, 0.2245]], "relaxed_in": "r²SCAN", "before_relaxation": {"source": "a guess, made by putting other elements into another crystal's structure, and relaxing or resizing it with learned potentials", "space_group": "C2/c", "cell": {"a": 11.964, "b": 6.237, "c": 12.016, "beta": 117.66}, "sites": [["Rb", "4c", 0.25, 0.25, 0], ["Rb", "8f", 0.133, 0.2325, 0.6133], ["Ta", "4e", 0, 0.3184, 0.25], ["H", "8f", 0.0442, 0.4752, 0.3949], ["H", "8f", 0.0812, 0.1976, 0.162], ["H", "8f", 0.1214, 0.1257, 0.3671], ["H", "8f", 0.1424, 0.4812, 0.2869]]}}, "values": {"formation_energy_eV_per_atom": -0.275, "energy_above_hull_meV_per_atom": 0, "cohesive_energy_eV_per_atom": 2.68, "band_gap_eV": 2.85, "gap_is_direct": true, "least_direct_gap_eV": 2.85, "density_g_per_cm3": 3.86, "volume_Å3_per_atom": 15.97, "magnetic_order": "none", "formation_energy_with_spin_orbit_eV_per_atom": -0.275, "band_gap_with_spin_orbit_eV": 2.83, "least_direct_gap_with_spin_orbit_eV": 2.83, "dimensions_of_bonding": 3, "is_polar": false, "nearest_neighbours_Å": {"Ta–H": 1.83, "Rb–H": 2.77}, "neighbours": {"Rb1": "8 H (2 at 2.92, 4 at 2.93 and 2 at 3.06 Å) [distorted RbH₈ hexagonal bipyramid]", "Rb2": "9 H (8 at 2.77 to 3.04 and 1 at 3.40 Å)", "Ta": "8 H (4 at 1.83, 2 at 1.88 and 2 at 1.89 Å) [TaH₈ triangular dodecahedron]", "H1, H2 and H4": "1 Ta at 1.83 to 1.88 Å and 3 Rb at 2.77 to 3.06 Å", "H3": "1 Ta at 1.89 Å and 4 Rb (3 at 2.93 to 3.04 and 1 at 3.40 Å)"}, "shortest_distances_of_other_pairs_Å": {"Rb–Ta": 3.91, "Rb–Rb": 3.93}, "lowest_mixture_of_other_formulas": [{"formula": "RbH", "space_group": "Fm-3m", "share_of_atoms": 0.5, "formation_energy_eV_per_atom": -0.257, "structure_is_from": "the Materials Project"}, {"formula": "Ta3H8", "space_group": "Pm-3m", "share_of_atoms": 0.306, "formation_energy_eV_per_atom": -0.138, "structure_is_by_analogy": true}, {"formula": "H2", "share_of_atoms": 0.194}], "energy_above_that_mixture_meV_per_atom": -105}, "notes_on_the_results": {"notes": ["DFT reaches this structure both by itself and after a learned potential has taken the relaxation's first steps. No distortion of lower symmetry was looked for, except any that an order of spins or orbitals brings, so the crystal may be unstable against one.", "No moments survive from a start with parallel spins.", "The band gap is direct, at the zone-boundary point k = (1, 0, 0). Here k is in the reciprocal axes of the conventional cell."]}, "run_times": {"relaxation_and_ground_state": ["The learned potential PET-MAD, first guess at the structure, which DFT may not use (24 atoms): 13 s on 4 vCPUs (AMD EPYC).", "r²SCAN single point, 3 runs (24 atoms): from 10 s (18 k-points) to 18 s (24 k-points, spin-polarised) on 4 vCPUs (Intel Xeon), summing to 46 s.", "r²SCAN single point (24 atoms, 108 k-points): 6 s on 16 vCPUs (AMD EPYC).", "r²SCAN relaxation, 4 runs (24 atoms): from 4 s (18 k-points, 2 steps) to 13 s (24 k-points, 10 steps) on 16 vCPUs, summing to 30 s.", "r²SCAN single point with band energies (24 atoms, 30 k-points, bands at 77 k-points): 13 s on 16 vCPUs (Intel Xeon).", "r²SCAN single point with band energies (24 atoms, 30 k-points, bands at 5 k-points): 11 s on 4 vCPUs (Intel Xeon).", "r²SCAN+SOC single point with band energies (24 atoms, 18 k-points, bands at 9 k-points): 7 s on 16 vCPUs (AMD EPYC).", "Together these used 20 vCPU-minutes."]}}